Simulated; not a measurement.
{"formula": "Na2SrCeTe4", "space_group": "P2/m", "property": "band gap", "method": {"name": "HSE06, without phonons or spin–orbit coupling, but for the values that name the coupling", "program": "dft", "known_error": "In our three tests on gaps that end in an empty f level, HSE06 without spin–orbit coupling lay 0 to 1.1 eV above the measured optical gap."}, "notes": ["HSE06's band edges were sought on its k-mesh, at points where the ground state's bands lie at or near their edges, and where its own levels pointed to a narrower gap. So a place that symmetry doesn't fix is usually taken from those bands, and is only rough.", "The change that spin–orbit coupling makes to the gap is from HSE06 made self-consistent with it.", "Coordinates of k are in the reciprocal axes of the conventional cell.", "The remaining notes are on the crystal's structure and ground state.", "r²SCAN leaves the 4f electron of trivalent Ce at the Fermi level, which can make an insulator a metal. A partly filled 4f shell has several states in r²SCAN, and a calculation can end in one that is up to 0.1 eV per atom above the lowest."], "caution": "The crystal's structure or ground state is in some doubt; see the notes after the results.", "structure": {"cell": {"a": 7.798, "b": 4.583, "c": 7.937, "beta": 109.47}, "sites": [["Na", "1a", 0, 0, 0], ["Na", "1f", 0, 0.5, 0.5], ["Sr", "1e", 0.5, 0.5, 0], ["Ce", "1g", 0.5, 0, 0.5], ["Te", "2m", 0.2557, 0, 0.7324], ["Te", "2n", 0.2608, 0.5, 0.2689]], "relaxed_in": "r²SCAN+rVV10", "starting_structure": "a calculated one from the Alexandria database"}, "values": {"band_gap_eV": 1.13, "gap_type": "indirect", "valence_top_at": "near k = (0.17, 0.05, −0.28)", "conduction_bottom_at": "zone-boundary point k = (0, 0.5, 0.5)", "least_direct_gap_eV": 1.38, "least_direct_gap_at": "zone-boundary point k = (0.5, 0, −0.5)", "band_gap_with_spin_orbit_eV": 0.8, "least_direct_gap_with_spin_orbit_eV": 1.12}, "ground_state": {"method": "r²SCAN+rVV10", "program": "dft", "energy_above_hull_meV_per_atom": 49, "band_gap_eV": 0.58, "band_gap_with_spin_orbit_eV": 0.38, "magnetic_order": "none"}, "notes_on_the_results": {"notes": ["The remaining notes are on the crystal's structure and ground state.", "Its Ce comes out tetravalent, with no moment, which is doubtful in a compound without N, O, F or Cl: in our tests Ce was trivalent in all 30 such compounds that had a gap and a measured structure, though most of their formulas ask for that. So the real crystal, if it exists, may have moments on Ce, and then a narrower gap or none, whatever the method's usual error."]}, "run_times": {"this_property": ["HSE06 single point with band energies, 2 runs (8 atoms): 61 s (18 k-points, bands at 3 k-points) and 2.9 min (54 k-points, bands at 10 k-points) on 16 vCPUs (Intel Xeon).", "HSE06+SOC single point with band energies (8 atoms, 18 k-points, bands at 3 k-points): 8.0 min on 16 vCPUs (Intel Xeon).", "Together these used 3.2 vCPU-hours."]}}